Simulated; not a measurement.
{"property": "adsorption energy", "adsorbate": "CF2", "adsorbate_name": "difluorocarbene", "adsorbate_formula": "CF2", "surface": "Ru(0001), with a full layer of H in fcc hollows", "series": ["Adsorption of CFx on Ru(0001), with a full layer of H in fcc hollows, changing the number of F", "Adsorption of CF2 on Ru(0001), changing how the surface is ended"], "definition": "The energy of the slab with one adsorbate, less those of the relaxed clean slab and the free adsorbate, so that a negative one means binding. It has no zero-point, thermal or spin–orbit term.", "method": "Plane-wave PAW DFT, with a dipole correction and Gaussian smearing of 0.2 eV, extrapolated to none. r²SCAN+rVV10 relaxed the slabs at a cutoff of 570 eV with a shifted 2×2 mesh, and their energies are single points with a shifted 3×3 mesh. rev-vdW-DF2 and vdW-DF2 each relaxed the lowest structure and its references again, with no search of its own (so a looser form may be lower in it) and with the slab scaled to its own lattice, at 510 eV (570 for vdW-DF2). The free adsorbate is in a box, at Γ with 0.01 eV of smearing. The DFT code's cutoffs are the middle of a smooth edge, and its single points have its search for lower electronic states. The slab's runs have no spin.", "slab": "The slab was cut from the bulk crystal, with 4 atomic layers. The lowest 2 are held at the bulk's places. Its cell has 64 Ru and 16 H, and one adsorbate on one side, which is 0.99 per nm².", "search": "The learned potential PET-MAD with D3 and another learned potential proposed poses from 208 starts and 24 further moves. DFT took a few steps in 11 trials, and went on to relax 4. The search was for the whole molecule, and didn't look for its reactions, whose products may lie much lower. Starts were put in contact, so a barrier may lie between the gas and a structure here.", "known_errors": "This sort of face wasn't checked against measurements. On others r²SCAN+rVV10 mostly bound small adsorbates too strongly, with mean errors of 23% for atoms, radicals and CO on bare metals, 31% for other molecules there and 41% on bare conducting compounds. Against the RPA on its own structures, on Cu, Ru, Mo and TiN, r²SCAN+rVV10 bound molecules more strongly by 0.42 eV on average (44%, in 38 cases), and atoms and radicals by 0.45 eV (12%, in 17). rev-vdW-DF2 did so by 21% and 13%. In 70 random cases, two searches that were at least as thorough as this one differed by over 0.05 eV in five (by up to 1.2 eV, or about 50%), and in a sixth only one of them found a minimum with the molecule whole. So a lower structure is missed in a few per cent or more. In 25 cases, 1.3 to 2 times the area moved the energy by 0.02 eV on average (1%), and 0.19 at most. On ten metallic faces two more held layers moved CO's and O's energies by 0.06 eV on average (2%), and by 0.13 at most.", "adsorption_energy_eV": {"r²SCAN+rVV10": -1.67, "rev-vdW-DF2": -1.49, "vdW-DF2": -1.03}, "agreement": "The 3 functionals agree on the sign. They span 0.64 eV, or 38% of r²SCAN+rVV10's value.", "lower_product_from_another_start": {"about": "So in r²SCAN+rVV10 the whole adsorbate is at best metastable. The barrier to this wasn't calculated and may be high, and other products may lie lower.", "binding": "It has become CHF2 (with H from the slab, bonded to the surface's Ru). Within the slab 3 Ru–H bonds opened.", "energy_from_the_same_zero_eV": {"r²SCAN+rVV10": -2.02, "rev-vdW-DF2": -1.85, "vdW-DF2": -1.77}}, "in_r²SCAN+rVV10": {"geometry": {"about": "A bond here is a distance within 0.4 Å of the sum of two covalent radii, or 0.3 Å with H.", "binding": "Its C is bonded to 2 Ru of the surface. Within the slab 2 Ru–H bonds opened.", "bonds_to_the_surface": {"adsorbate C (which had bonds to 2 F) to surface Ru (which had 3 H among its neighbours)": {"ang": [2.04, 2.08], "bond_index_ICOBI": [0.68, 0.62]}}, "height_of_its_lowest_C_over_the_outermost_Ru_ang": 1.77, "its_most_changed_bonds_free_and_adsorbed_ang": {"C–F": [[1.305, 1.371], [1.305, 1.35]]}, "angles_free_and_adsorbed_deg": {"at its bonded C": [[104.5], [102.9]]}, "largest_move_in_the_slab_but_for_H_ang": {"Ru": 0.37}, "shortest_distance_to_its_periodic_images_ang": 8.96}, "parts_of_the_energy_eV": {"straining_the_slab": 1.39, "straining_the_adsorbate": 0.12, "joining_the_two_in_those_shapes": -3.18}, "rVV10's_term_within_the_whole_eV": -0.23, "bader_charges_e": {"net_on_the_adsorbate's_atoms": -0.4, "at_its_closest_bonds_before_and_after": {"adsorbate C (which had bonds to 2 F)": [1.37, 0.94], "surface Ru (which had 3 H among its neighbours)": [0.21, 0.26]}}, "dipole_of_the_free_adsorbate_debye": 0.68, "work_function_clean_and_covered_eV": [5.08, 5.23], "d_band_centre_of_the_clean_site_from_the_fermi_level_eV": {"Ru": -1.82}, "vibrations": {"about": "Harmonic and unscaled. The slab is fixed. Modes against the surface are rough, and those under 100 cm⁻¹ aren't listed.", "free_per_cm": [1214, 1086, 669], "adsorbed_per_cm": [1045, 959, 621, 574, 305, 284, 189, 174, 101], "change_of_zero_point_energy_on_adsorption_eV": 0.08}, "other_relaxed_structures": [{"binding": "Its C is bonded to 2 Ru of the surface. Within the slab 3 Ru–H bonds opened and 1 Ru–H bond formed.", "closest_bonds": ["adsorbate C (which had bonds to 2 F) to surface Ru (which had 3 H among its neighbours), 2.07 Å", "adsorbate C (which had bonds to 2 F) to surface Ru (which had 3 H among its neighbours), 2.08 Å"], "energy_from_the_same_zero_eV": -1.55}, {"binding": "Its C is bonded to 1 Ru of the surface.", "closest_bonds": ["adsorbate C (which had bonds to 2 F) to surface Ru (which had 3 H among its neighbours), 1.88 Å"], "energy_from_the_same_zero_eV": -1.5}], "structure": {"about": "In Å, from the slab's nearest atom, with z along the outward normal.", "cell_ang": [[10.788, 0.0, 0.0], [-5.394, 9.343, 0.0], [0.0, 0.0, 24.0]], "adsorbate": ["C 0.78 -0.85 1.69", "F 1.81 -0.26 2.37", "F -0.07 -1.20 2.68"], "nearest_atoms_of_the_slab": ["Ru 0.00 0.00 0.00", "H 1.45 -2.81 1.75", "Ru 1.29 -2.28 0.27", "H -1.46 -0.69 0.86", "H 2.65 1.66 0.92", "H -0.13 -3.12 0.94", "H -0.06 1.55 0.95", "Ru 2.66 0.03 -0.13", "H 4.05 -0.77 0.92", "H 2.74 -3.05 0.98", "Ru -1.46 -2.34 -0.12", "Ru 1.29 2.36 -0.10", "H -2.77 -3.09 0.94", "Ru 4.00 -2.31 -0.11"]}}, "as_the_other_functionals_relaxed_it": {"rev-vdW-DF2": {"lattice_longer_by_percent": 0.5, "bond_from_its_C_to_Ru_ang": 2.06}, "vdW-DF2": {"lattice_longer_by_percent": 3.6, "bond_from_its_C_to_Ru_ang": 2.1}}, "orbital_levels_from_the_vacuum_eV": {"about": "An empty level within 1.2 eV of the vacuum is left out.", "r²SCAN+rVV10": {"free_adsorbate": {"highest_filled": -7.59, "lowest_empty": -3.33}}}, "runs_below": "They are those on the slab with its adsorbate, and any that ran out of memory. The references' had like inputs, and are left out with their warnings. The first steps were stopped after six on purpose, which the DFT code can call a failure.", "run_times": ["relaxations with a learned potential, and not DFT (83 atoms): 18 s on one shared H100.", "search for poses with the learned potential PET-MAD-S 1.6.0 and D3 (83 atoms): 420 s on 16 vCPUs (Intel Xeon).", "r²SCAN+rVV10 first steps from several poses in the DFT code, 4 runs (83 atoms): 249 to 618 s each on 8 vCPUs (AMD EPYC).", "r²SCAN+rVV10 relaxation (83 atoms): 226 s on 8 vCPUs (AMD EPYC).", "r²SCAN+rVV10 forces at displaced structures, for vibrations, in the DFT code (83 atoms): 1,006 s on 8 vCPUs (AMD EPYC).", "r²SCAN+rVV10 single point, 4 runs (83 atoms): 263 to 460 s each on 8 vCPUs (AMD EPYC).", "rev-vdW-DF2 relaxation, 2 runs (83 atoms): 73 to 122 s each on 8 vCPUs (AMD EPYC).", "rev-vdW-DF2 single point, 2 runs (83 atoms): 72 to 86 s each on 8 vCPUs (AMD EPYC).", "vdW-DF2 relaxation, 2 runs (83 atoms): 167 to 219 s each on 8 vCPUs (AMD EPYC).", "vdW-DF2 single point, 2 runs (83 atoms): 79 to 86 s each on 8 vCPUs (AMD EPYC)."]}